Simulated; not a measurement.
{"formula": "AgBiPdS3", "space_group": "P2_12_12_1", "property": "elastic stiffness", "method": {"name": "r²SCAN, from the stresses under strains of about 1% with the atoms relaxed, at 0 K", "program": "dft", "known_error": "In our tests of r²SCAN on semiconductors and insulators without moments, the bulk modulus was typically 6% from the measured one (167 crystals), and the shear modulus 4%, mostly too high (57)."}, "notes": ["The constants are the independent ones, in Voigt's notation, with x along a and y in the plane of a and b.", "The first three moduli are a polycrystal's, as Hill's means of Reuss's and Voigt's bounds, and they give the sound speeds and the Debye temperature. The hydrostatic bulk modulus is a single crystal's, in the limit of zero pressure. The minimum conductivity is Cahill's estimate of what vibrations alone would carry in the same solid fully disordered, at high temperature, and isn't the crystal's.", "An elastically stable crystal can still have unstable vibrations.", "The values leave out spin–orbit coupling.", "The remaining notes are on the crystal's structure and ground state.", "r²SCAN puts Cu's and Ag's filled d levels too high, so such a compound's gap is typically 0.6 to 1.1 eV too narrow, and can close."], "caution": "Some of these results are doubtful; see the notes after them.", "values": {"bulk_modulus_GPa": 35.5, "shear_modulus_GPa": 13.7, "young_modulus_GPa": 36.5, "poisson_ratio": 0.33, "elastically_stable": true, "elastic_constants_GPa": {"C11": 30.4, "C12": 28.0, "C13": 34.4, "C22": 73.2, "C23": 34.6, "C33": 73.3, "C44": 14.6, "C55": 16.1, "C66": 21.3}, "density_g_per_cm3": 6.52, "hydrostatic_bulk_modulus_GPa": 29.8, "bulk_modulus_bounds_GPa": [29.8, 41.2], "shear_modulus_bounds_GPa": [11.8, 15.7], "universal_anisotropy_index": 2.1, "bulk_over_shear_modulus": 2.58, "young_moduli_along_x_y_z_GPa": [11.8, 47.2, 34.2], "linear_compressibilities_along_x_y_z_per_TPa": [35.6, 1.91, -3.99], "longitudinal_sound_speed_km_per_s": 2.87, "transverse_sound_speed_km_per_s": 1.45, "mean_sound_speed_km_per_s": 1.63, "debye_temperature_K": 173, "minimum_lattice_thermal_conductivity_W_per_m_K": 0.41}, "structure": {"cell": {"a": 4.748, "b": 8.085, "c": 13.788}, "sites": [["Ag", "4a", 0.0416, 0.1647, 0.441], ["Bi", "4a", 0.0518, 0.1586, 0.1237], ["Pd", "4a", 0.0114, 0.6017, 0.7452], ["S", "4a", 0.1827, 0.1114, 0.9138], ["S", "4a", 0.2346, 0.3475, 0.7131], ["S", "4a", 0.1868, 0.5794, 0.9023]], "relaxed_in": "r²SCAN", "starting_structure": "a calculated one from the Open Quantum Materials Database"}, "ground_state": {"method": "r²SCAN", "program": "dft", "energy_above_hull_meV_per_atom": 13, "magnetic_order": "none"}, "notes_on_the_results": {"notes": ["The crystal is so anisotropic that its polycrystal's bulk modulus, and what follows from that, is only a rough guide.", "The remaining notes are on the crystal's structure and ground state.", "The crystal's relaxation moved far from the starting structure.", "The ground state's band edges weren't searched for again with spin–orbit coupling, so its gap with that may be too wide."]}, "run_times": {"this_property": ["r²SCAN relaxation in a fixed cell for the elastic constants, 7 runs (24 atoms, 135 k-points): from 62 s (4 steps) to 4.5 min (7 steps) on 16 vCPUs, summing to 18 min.", "r²SCAN single point for the elastic constants (24 atoms, 135 k-points): 17 s on 16 vCPUs (AMD EPYC).", "Together these used 4.8 vCPU-hours."]}}